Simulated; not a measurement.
{"formula": "Hf3Pt4Bi2Sb2", "space_group": "I-42m", "property": "effective masses", "method": {"name": "r²SCAN without spin–orbit coupling or phonons, as the bare bands' conductivity masses, averaged over each edge's carriers at 300 K", "program": "The DFT code and BoltzTraP2 26.3.1", "known_error": "In our tests against HSE06 with spin–orbit coupling, r²SCAN's mean masses were 8% off for the electrons of 12 semiconductors and 13% off for the holes of nine, which were mostly too light."}, "notes": ["A carrier's mass is the harmonic mean over directions.", "The distance to the next band is the least at one k-point, among the states within 0.1 eV of the edge.", "Values are capped at 50 mₑ. A heavier mass is only rough, and the interpolation's noise can make it far too light.", "Coordinates of k are in the reciprocal axes of the conventional cell.", "The remaining notes are on the crystal's structure and ground state.", "Without spin–orbit coupling, the gap in r²SCAN of a compound of Pb, Bi or Po can be far wider than the real one, as it is in PbTe and Bi₂Te₃."], "structure": {"cell": {"a": 6.406, "c": 12.699}, "sites": [["Hf", "2a", 0, 0, 0], ["Hf", "4d", 0, 0.5, 0.25], ["Pt", "8i", 0.2323, 0.2323, 0.1354], ["Bi", "4c", 0, 0.5, 0], ["Sb", "4e", 0, 0, 0.2668]], "relaxed_in": "r²SCAN", "starting_structure": "a calculated one from the Open Quantum Materials Database"}, "values": {"electron_mass_mₑ": 0.26, "electron_masses_by_direction_mₑ": {"in the ab plane": 0.18, "along c": 1.4}, "electron_density_of_states_mass_mₑ": 0.34, "effective_density_of_conduction_states_at_300_K_per_cm3": 5e+18, "conduction_bottom_at": "zone-boundary point k = (0, 0, 1)", "distance_to_the_next_conduction_band_eV": 0.54, "hole_mass_mₑ": 0.39, "hole_masses_by_direction_mₑ": {"in the ab plane": 0.26, "along c": "over 50"}, "hole_density_of_states_mass_mₑ": 1.4, "effective_density_of_valence_states_at_300_K_per_cm3": 4.2e+19, "valence_top_at": "zone-boundary point k = (0.5, 0.5, 0)", "distance_to_the_next_valence_band_eV": 0.29}, "ground_state": {"method": "r²SCAN", "program": "dft", "energy_above_hull_meV_per_atom": 21, "magnetic_order": "none"}, "notes_on_the_results": {"notes": ["Holes, whose edge lies at the zone-boundary point k = (0.5, 0.5, 0): 0.26 mₑ in the ab plane and 160 along c, with a harmonic mean of 0.39. Their density-of-states mass, with all bands and valleys, is 1.41 mₑ. At the edge's own wavevector, the next band lies 0.38 eV lower. Among the states within 0.1 eV of the edge, that vertical distance falls to about 0.29 eV."]}, "run_times": {"this_property": ["r²SCAN single point with band energies, 2 runs (11 atoms, 5×5×5 k-mesh): 19 s (bands at 1 k-point) and 24 s (bands at 27 k-points) on 4 vCPUs (AMD EPYC).", "r²SCAN single point with band energies, 5 runs (11 atoms, 5×5×5 k-mesh): from 29 s (bands at 155 k-points) to 71 s (bands at 320 k-points) on 16 vCPUs (AMD EPYC), summing to 3.7 min.", "BoltzTraP2, band interpolation and Boltzmann transport (11 atoms, 4 bands, 642 irreducible k-points): 10 s on 4 vCPUs (Intel Xeon).", "Together these used 63 vCPU-minutes."]}}